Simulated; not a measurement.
{"formula": "Tb2RuGe2", "space_group": "C2/m", "property": "electric field gradients and quadrupole couplings", "method": {"name": "r²SCAN", "program": "our DFT code", "known_error": "In our tests on 74 crystals, 83 quadrupole couplings of various elements lay typically 10% from the measured ones, and within 25% four times in five, though small ones can be far off."}, "notes": ["The gradients are for atoms at rest. Vzz is the tensor's principal value of largest size. A coupling is the size of eQVzz/h, for the isotope's tabulated quadrupole moment Q (Stone, IAEA, INDC(NDS)-0833, 2021). A site's number counts its element's sites in the structure's order.", "In our tests on five metals of lanthanides with 4f in the core, each relaxed in both codes, our DFT code's and VASP's gradients at atoms other than the lanthanide and Pt differed by up to a quarter, and small ones and their asymmetries by more.", "Any hyperfine field from the 4f moments of Tb is left out.", "The remaining notes are on the crystal's structure and ground state.", "Tb is calculated as trivalent, with its 4f electrons held in the core, so their moment and levels are left out. Its PAW file is pslibrary's, regenerated with an added f projector that was set by agreement with VASP."], "caution": "Some of these results are doubtful; see the notes after them.", "values": {"sites": {"Tb1": {"Vzz_1e21_V_per_m2": null}, "Tb2": {"Vzz_1e21_V_per_m2": null}, "Ru": {"Vzz_1e21_V_per_m2": 5.01, "asymmetry": 0.88, "isotope": "101Ru", "quadrupole_coupling_size_MHz": 55.7, "highest_NQR_line_MHz": 15.0}, "Ge1": {"Vzz_1e21_V_per_m2": -8.16, "asymmetry": 0.93, "Vzz_axis": "along b", "isotope": "73Ge", "quadrupole_coupling_size_MHz": 38.7, "highest_NQR_line_MHz": 5.97}, "Ge2": {"Vzz_1e21_V_per_m2": 9.38, "asymmetry": 0.3, "Vzz_axis": "towards a neighbouring Ge", "isotope": "73Ge", "quadrupole_coupling_size_MHz": 44.5, "highest_NQR_line_MHz": 7.36}}}, "structure": {"cell": {"a": 10.789, "b": 4.281, "c": 10.216, "beta": 118.58}, "sites": [["Tb", "4i", 0.0003, 0, 0.1726], ["Tb", "4i", 0.184, 0, 0.6113], ["Ru", "4i", 0.2712, 0, 0.1269], ["Ge", "4i", 0.3528, 0, 0.9347], ["Ge", "4i", 0.4897, 0, 0.6248]], "relaxed_in": "r²SCAN", "starting_structure": "a measured one from the Crystallography Open Database"}, "ground_state": {"method": "r²SCAN", "program": "our DFT code", "energy_above_hull_meV_per_atom": 10, "magnetic_order_without_4f_moments": "none"}, "notes_on_the_results": {"notes": ["In 10²¹ V/m², Vzz comes out as −8.91 (asymmetry 0.22) at Tb1 and −8.48 (asymmetry 0.37) at Tb2. That isn't given as a value, since the 4f electrons are frozen as a round shell, which leaves out their own gradient.", "By Löwdin's projections, Ge1's p orbital along the axis of Vzz holds 1.04 electrons, and the two across it 0.95 each on average; Ge2's p orbital along the axis of Vzz holds 0.89 electrons, and the two across it 1.12 each on average. These counts move charge from anions to cations, so they compare only between sites with like neighbours, and to about 0.03 electron. In our tests such counts followed large changes of a gradient, but not always those of about 10%.", "At Ru, a coarser mesh of k-points may change the gradient by up to a quarter, or by 0.04 × 10²¹ V/m² where it is small.", "Where the asymmetry is near 1, Vzz's sign and axis say little."]}, "run_times": {"this_property": ["Our DFT code, r²SCAN single point with electric field gradients, 2 runs (10 atoms): 22 s (900 k-points) and 47 s (2,160 k-points) on 16 vCPUs (AMD EPYC).", "Our DFT code, r²SCAN single point (10 atoms, 480 k-points): 18 s on 16 vCPUs (AMD EPYC).", "Together these used 23 vCPU-minutes."]}}